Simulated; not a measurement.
{"formula": "ScNi2Au", "space_group": "P4/mmm", "property": "electric field gradients and quadrupole couplings", "method": {"name": "r²SCAN", "program": "our DFT code", "known_error": "These runs use's own PAW data, which differ from the ground state's."}, "notes": ["The gradients are for atoms at rest. Vzz is the tensor's principal value of largest size. A coupling is the size of eQVzz/h, for the isotope's tabulated quadrupole moment Q (Stone, IAEA, INDC(NDS)-0833, 2021).", "Spin–orbit coupling is left out, which can move the gradients at and beside Au. In our tests it moved some heavy elements' by next to nothing, and Bi's in Bi₂Se₃ by over half."], "caution": "Some of these results are doubtful; see the notes after them.", "structure": {"cell": {"a": 3.923, "c": 3.659}, "sites": [["Sc", "1a", 0, 0, 0], ["Ni", "2e", 0, 0.5, 0.5], ["Au", "1c", 0.5, 0.5, 0]], "relaxed_in": "r²SCAN", "starting_structure": "a guess, made by putting other elements into a known structure and scaling its cell"}, "values": {"sites": {"Sc": {"Vzz_1e21_V_per_m2": 0.56, "asymmetry": 0.0, "isotope": "45Sc", "quadrupole_coupling_size_MHz": 2.98, "highest_NQR_line_MHz": 0.638}, "Ni": {"Vzz_1e21_V_per_m2": -2.43, "asymmetry": 0.68, "isotope": "61Ni", "quadrupole_coupling_size_MHz": 9.53, "highest_NQR_line_MHz": 5.12}, "Au": {"Vzz_1e21_V_per_m2": -7.47, "asymmetry": 0.0, "Vzz_axis": "along c", "isotope": "197Au", "quadrupole_coupling_size_MHz": 98.8, "highest_NQR_line_MHz": 49.4}}}, "ground_state": {"method": "r²SCAN", "program": "our DFT code", "energy_above_hull_meV_per_atom": 63, "magnetic_order": "none"}, "notes_on_the_results": {"notes": ["By Löwdin's projections in our DFT code, Au's d orbitals hold 9.57 electrons, and dxy + dx²−y² − (dxz + dyz)/2 − dz² is −0.03, with z along the axis of Vzz. These counts move charge from anions to cations, so they compare only between sites with like neighbours, and to about 0.03 electron. A positive imbalance makes Vzz more positive, but uneven p orbitals, which aren't counted, often outweigh it.", "The gradient at Au is less sure than the known error says. Those of linear gold(I) were 11 to 38% too small, and those of square-planar gold(III) up to 1.9 mm/s off, most of all where the measured one is near zero.", "The gradient at Ni is less sure than the known error says. In our repeats of gradients over 0.3 × 10²¹ V/m² that passed our other checks, our DFT code's and VASP's sizes differed by over a quarter at 17 of 48 sites of Ni, against 4% of the sites of most other elements.", "At Sc and Ni, a coarser mesh of k-points may change the gradient by up to a quarter, or by 0.04 × 10²¹ V/m² where it is small."]}, "run_times": {"this_property": ["Our DFT code, r²SCAN single point with electric field gradients (4 atoms, 17,640 k-points): 2.0 min on 4 vCPUs (Intel Xeon).", "Our DFT code, r²SCAN single point with electric field gradients on a coarser k-mesh as a check (4 atoms, 6,750 k-points): 85 s on 4 vCPUs (Intel Xeon).", "Our DFT code, r²SCAN single point (4 atoms, 3,718 k-points): 21 s on 4 vCPUs (AMD EPYC).", "Together these used 15 vCPU-minutes."]}}